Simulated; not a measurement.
{"formula": "Zr3FeN", "space_group": "Cmcm", "property": "magnetic ordering temperature, exchange couplings and magnons", "method": {"name": "r²SCAN linear response, with a classical Monte Carlo", "program": "The DFT code and UppASD 6.0.2"}, "notes": ["The spins are turned slightly, with all the electrons free to relax, and the energy is mapped on E = −Σ J e·e over pairs of unit vectors, so a positive J favours parallel spins.", "The model leaves out anisotropy, which can hold a collinear order against a small gain.", "The Curie–Weiss temperature is much rougher than an ordering temperature, and can have the wrong sign where couplings compete.", "A coupling's neighbours are the number of such pairs that an atom of its first site has, on average.", "An element's sites are numbered as they come in the structure.", "The remaining notes are on the crystal's structure and ground state.", "r²SCAN can give a metal moments that are too large, or that the real one lacks, and can choose the wrong order."], "caution": "Some of these results are doubtful; see the notes after them.", "values": {"neel_temperature_K": null, "mean_field_temperature_K": null, "curie_weiss_temperature_K": -251, "model_keeps_the_order": false, "magnon_bandwidth_meV": null, "mean_spins_with_what_they_induce_μB": {"Fe": 1.25}, "chief_couplings": [{"pair": "Fe–Fe", "distance_Å": 3.32, "neighbours": 2, "spins": "parallel", "J_meV": 4.4}, {"pair": "Fe–Fe", "distance_Å": 4.66, "neighbours": 4, "spins": "opposed", "J_meV": -12.1}, {"pair": "Fe–Fe", "distance_Å": 5.91, "neighbours": 4, "spins": "parallel", "J_meV": -1.7}, {"pair": "Fe–Fe", "distance_Å": 6.65, "neighbours": 2, "spins": "parallel", "J_meV": 6.0}, {"pair": "Fe–Fe", "distance_Å": 7.28, "neighbours": 2, "spins": "opposed", "J_meV": -6.3}, {"pair": "Fe–Fe", "distance_Å": 7.55, "neighbours": 4, "spins": "parallel", "J_meV": -2.3}, {"pair": "Fe–Fe", "distance_Å": 8.0, "neighbours": 4, "spins": "opposed", "J_meV": -3.9}]}, "structure": {"cell": {"a": 3.324, "b": 11.35, "c": 8.693}, "sites": [["Zr", "4c", 0, 0.0616, 0.25], ["Zr", "8f", 0, 0.3678, 0.0606], ["Fe", "4c", 0, 0.7427, 0.25], ["N", "4a", 0, 0, 0]], "relaxed_in": "r²SCAN", "starting_structure": "a calculated one, made by putting other elements into a structure from the Materials Project or the Crystallography Open Database and relaxing it with the learned potential PET-OMat"}, "ground_state": {"method": "r²SCAN", "program": "dft", "energy_above_hull_meV_per_atom": 47, "magnetic_order": "antiferromagnetic"}, "notes_on_the_results": {"notes": ["In this calculation it is a metal. The moments on Zr1 (0.28 μB) and Zr2 (0.14 μB) count as induced, and not as spins. Induced moments are by Hirshfeld's partitioning.", "All of one atom's couplings add up to: Fe +67.3 meV. In such a sum each counts as positive where it favours this order. The model fades them out between 12 and 24 Å, and each sum is of the faded ones, though the chief couplings are given whole. Couplings that aren't listed change these sums markedly. In the model, parallel spins lie 66 meV per spin above this order, with the structure held.", "Cooled in UppASD, the model ends in a spiral or canted state, 9.0 meV per spin below this order. That gain is 21.1% of the cooled state's energy. In that state the Fe–Fe pairs at 4.66 Å that are opposed in this order have a mean cosine of −0.66, and the Fe–Fe pairs at 7.76 Å that are opposed in this order have a mean cosine of +0.84.", "In a classical Monte Carlo (UppASD) the cooled state orders at 255 K, against 329 K in mean field. Since that state isn't the collinear order that was calculated, neither of its temperatures is given as a value. Couplings from small turns may not hold so far from the calculated order, so they suggest only that turning some spins would lower it.", "The response is on a k-mesh of 648 points, with a smearing of 0.1 eV.", "A metal's distant couplings converge slowly. In our test on 142 metals of up to 16 atoms, by the force theorem, a k-mesh 1.5 times as fine, with the couplings faded out by 36 Å, changed the mean-field temperature by a median 1%. It changed those stiffnesses and magnon speeds that we would give as values by a median 3%, and one in ten by over 14%, and it reversed the order's stability against small turns in 9 of the metals."]}, "run_times": {"this_property": ["r²SCAN single point (10 atoms, 96 k-points, spin-polarised, light settings): 21 s on 4 vCPUs (AMD EPYC).", "r²SCAN single point with exchange couplings (10 atoms, 648 k-points, spin-polarised): 6.9 min on 16 vCPUs (Intel Xeon).", "UppASD, classical Heisenberg Monte Carlo temperature scan with the model's ground state (2 spins and 690 couplings per cell, supercells of some thousands of spins): 9.1 min on 2 vCPUs (AMD EPYC).", "Together these used 2.2 vCPU-hours."]}}